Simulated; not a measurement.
{"formula": "CoRh2Se2", "space_group": "Ibam", "property": "relaxed structure and formation energy", "method": {"name": "r²SCAN", "program": "dft", "known_error": "On magnetic metals in our tests, it missed measured formation enthalpies by 0.08 eV per atom and volumes by 2% on average. Its competing phases and elements may have used any of our builds. Put on one zero, their energies agreed within 0.13 meV per atom in nine of ten, but about one magnetic run in fifty ended in another state."}, "notes": ["A learned potential took the relaxation's first steps, and DFT finished it. No distortion of lower symmetry was looked for, except any that an order of spins or orbitals brings, so the crystal may be unstable against one.", "The hull is built from a list of measured and predicted phases of these elements, in the same method. Most of those were relaxed by a learned potential and then loosely by DFT, which in a few left the potential's cell as it was.", "In our tests the cohesive energies of 22 transition metals missed by 0.4 eV per atom on average, and a compound carries its elements' errors in proportion.", "The states at the Fermi level are averaged over about 0.1 eV.", "The formation energy is relative to ferromagnetic fcc Co (lower in r²SCAN than its usual form), fcc Rh and trigonal Se.", "Our list of phases has no other structure of this formula, so none was compared.", "r²SCAN can give a metal moments that are too large, or that the real one lacks, and can choose the wrong order.", "r²SCAN puts the magnetic metals Cr, Fe and Co too low in energy beside many of their compounds, so this crystal's energy above the hull may be too high."], "values": {"formation_energy_eV_per_atom": -0.2, "energy_above_hull_meV_per_atom": 153, "cohesive_energy_eV_per_atom": 4.33, "band_gap_eV": 0.0, "states_at_fermi_level_per_eV_per_atom": 0.44, "unenhanced_sommerfeld_coefficient_mJ_per_K2_per_mol_of_atoms": 1.04, "density_g_per_cm3": 9.36, "volume_Å3_per_atom": 15.0, "magnetic_order": "antiferromagnetic", "kind_of_order_is_decided_in_this_method": true, "net_moment_μB_per_formula_unit": 0.0, "dimensions_of_bonding": 3, "is_polar": false, "nearest_neighbours_Å": {"Co–Se": 2.36, "Rh–Se": 2.39}, "neighbours": {"Co": "4 Se at 2.36 Å, 2 Co at 2.46 Å and 4 Rh at 2.78 Å [CoSe₄ tetrahedron, angles 99 to 117°]", "Rh": "5 Se at 2.39 to 2.85 Å, 3 Rh (1 at 2.76 and 2 at 2.86 Å) and 2 Co at 2.78 Å", "Se": "2 Co at 2.36 Å and 5 Rh at 2.39 to 2.85 Å"}, "lowest_mixture_of_other_formulas": [{"formula": "Rh3Se4", "space_group": "C2/m", "share_of_atoms": 0.7, "formation_energy_eV_per_atom": -0.495, "structure_is_by_analogy": true}, {"formula": "Co7Rh6", "space_group": "R-3m", "share_of_atoms": 0.217, "formation_energy_eV_per_atom": -0.029, "structure_is_from": "our own calculations"}, {"formula": "Co", "share_of_atoms": 0.083}], "energy_above_that_mixture_meV_per_atom": 153}, "structure": {"cell": {"a": 5.878, "b": 10.387, "c": 4.912}, "sites": [["Co", "4a", 0, 0, 0.25], ["Rh", "8j", 0.1251, 0.3874, 0], ["Se", "8j", 0.2228, 0.1479, 0]], "relaxed_in": "r²SCAN", "before_relaxation": {"source": "a calculated one from the Alexandria database", "space_group": "Ibam", "cell": {"a": 5.935, "b": 10.398, "c": 4.93}, "sites": [["Co", "4a", 0, 0, 0.25], ["Rh", "8j", 0.1247, 0.3884, 0], ["Se", "8j", 0.22, 0.1472, 0]]}}, "notes_on_the_results": {"notes": ["Through its 4 Se, Co shares edges with 2 Co and 4 Rh, and corners with 12 Rh. Through its 5 Se, Rh shares edges with 2 Co and 7 Rh, and corners with 6 Co and 6 Rh (Rh–Se–Rh 112 to 175°)."]}, "run_times": {"relaxation_and_ground_state": ["The learned potential PET-OMat, first guess at the structure, which DFT may not use (10 atoms): 11 s on 4 vCPUs (AMD EPYC).", "r²SCAN single point, 6 runs (10 atoms): from 16 s (72 k-points, spin-polarised) to 61 s (300 k-points, spin-polarised, light settings) on 4 vCPUs (AMD EPYC), summing to 3.4 min.", "r²SCAN single point, 13 runs (spin-polarised): from 8 s (10 atoms, 384 k-points, light settings) to 79 s (20 atoms, 384 k-points) on 16 vCPUs, summing to 8.0 min.", "r²SCAN relaxation, 5 runs (spin-polarised): from 23 s (10 atoms, 256 k-points, 8 steps) to 80 s (20 atoms, 128 k-points, 6 steps) on 16 vCPUs (AMD EPYC), summing to 4.9 min.", "r²SCAN single point (20 atoms, 150 k-points, spin-polarised, light settings): 33 s on 16 vCPUs (AMD EPYC).", "r²SCAN single point with band energies (20 atoms, 300 k-points, bands at 162 k-points, spin-polarised): 69 s on 16 vCPUs (AMD EPYC).", "Together these used 4.1 vCPU-hours."]}}